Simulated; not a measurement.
{"formula": "Ga3AlP4", "space_group": "P-43m", "property": "a dopant's or impurity's charge states, levels and formation energy", "of": {"defect": "K on Ga's site"}, "series": ["Guests on Ga's site in Ga3AlP4 (P-43m)", "K on Ga's site in different crystals"], "results": {"r²SCAN": {"method": {"name": "r²SCAN supercell at one k-point, searched from several starting structures in PBEsol, corrected for its size, and set against HSE06's band edges, with the energies of the states that are stable or nearly so from a larger supercell of 96 atoms", "program": "VASP 6.6.1 for the supercells and the alignment of the band edges, and our DFT code for the host's permittivities, gap in HSE06 and competing phases, with our own scripts for the search, the relaxations and the size correction", "known_error": "As it's run here, against 16 measured levels of s and p elements on a site (12 in Si or Ge), this method was 0.09 eV off on average, or 7% of the gap (34% at worst), where guessing mid-gap is 31% off. That passed our mark. It gave no value for 2 more. The tests of the method as it's run here weren't blind: the calculation, and our rules for which values count, were refined after results on those cases had been seen, though nothing was fitted to them. Formation energies were checked only for 8 interstitial 3d metals in Si, and were 0.43 eV (16%) from measured ones on average, and mostly too low.", "formation_energies": "They are VASP's, all raised by 0.01 eV, which is our DFT code's difference from it on single points at a charge of −1, each with its own elements. That is because VASP's PAW files here are lighter."}, "values": {"host_band_gap_in_HSE06_eV": 2.29, "stable_charges": [1, 0, -1, -2], "transition_levels": [{"charges": "+1/0", "above_valence_band_eV": 0.33, "below_conduction_band_eV": 1.95}, {"charges": "0/-1", "above_valence_band_eV": 0.86, "below_conduction_band_eV": 1.43}, {"charges": "-1/-2", "above_valence_band_eV": 1.29, "below_conduction_band_eV": 1.0}], "formation_energy_with_fermi_level_at_valence_band_top_eV": {"+3": 4.87, "+2": 4.48, "+1": 4.13, "0": 4.46, "-1": 5.32, "-2": 6.61}, "formation_energy_with_fermi_level_in_mid_gap_eV": 4.18, "growth_for_these_energies": {"favours_the_defect": "most", "chemical_potentials_from_elements_at_0_K_eV": {"K": -0.84, "Ga": -0.66}, "in_equilibrium_with": ["solid GaP from the Materials Project", "solid K₂P₃ from the Materials Project", "solid K₃Al₂P₃ (structure by analogy)", "solid AlP from the Materials Project"]}, "unpaired_electrons": {"+1": null, "0": 2, "-1": 1, "-2": 0}, "further_charges_may_be_stable": true}, "bader_charges": {"method": "Bader's partition of r²SCAN's density in our DFT code, on VASP's structures and spins, in units of e. They are usually much smaller than formal charges.", "by_the_cell's_charge": {"+1": {"guest": 0.75, "atom_that_it_replaces": 0.92, "nearest_neighbours": [{"element": "Ga", "count": 1, "mean_charge": 0.9, "in_the_perfect_crystal": 0.92}, {"element": "P", "count": 4, "mean_charge": -1.13, "in_the_perfect_crystal": -1.24}]}, "0": {"guest": 0.73, "atom_that_it_replaces": 0.92, "nearest_neighbours": [{"element": "P", "count": 4, "mean_charge": -1.21, "in_the_perfect_crystal": -1.24}]}, "−1": {"guest": 0.72, "atom_that_it_replaces": 0.92, "nearest_neighbours": [{"element": "P", "count": 4, "mean_charge": -1.31, "in_the_perfect_crystal": -1.24}]}, "−2": {"guest": 0.72, "atom_that_it_replaces": 0.92, "nearest_neighbours": [{"element": "P", "count": 4, "mean_charge": -1.39, "in_the_perfect_crystal": -1.24}]}}}, "second_code": {"method": "Our DFT code repeated the stable states in r²SCAN as single points on VASP's structures and spins, with its own PAW files and its own energies of the elements. It then searched each for a lower electronic state, with the spin free and the atoms held. The structures, the band edges, any change in a larger supercell and any hydrogen-like estimate are taken from the first calculation, so those aren't checked.", "levels_above_valence_band": {"(+1/0)": {"VASP_eV": 0.33, "dft_eV": 0.32, "difference_as_percent_of_the_gap": -0.7}, "(0/−1)": {"VASP_eV": 0.86, "dft_eV": 0.84, "difference_as_percent_of_the_gap": -0.8}, "(−1/−2)": {"VASP_eV": 1.29, "dft_eV": 1.26, "difference_as_percent_of_the_gap": -1.0}}, "formation_energy_from_the_elements_in_mid_gap": {"VASP_eV": 3.99, "dft_eV": 4.0, "difference_as_percent": 0.4}, "search_by_charge": {"+1": "It found no state more than 0.05 eV lower.", "0": "It found no state more than 0.05 eV lower.", "−1": "It found no state more than 0.05 eV lower.", "−2": "It found no state more than 0.05 eV lower."}}, "g0w0": {"method": "Our DFT code ran G₀W₀ from r²SCAN, without spin–orbit coupling, on the host's own cell, with a k-mesh of 3×3×3, and on the defect's closed shells, with the supercell's 48 sites and one k-point. A closed shell's quasiparticle gives the level with the atoms held, and our own code corrects that for the cell's size, taking its charge as a point. VASP's energy of the relaxation that follows is added where an electron leaves, and subtracted where one arrives. A level that takes several electrons at once is the mean of its steps. These levels weren't converged in the cell's size or checked against measurements, and a d or f level can depend strongly on the functional from which G₀W₀ starts.", "host's_gap_eV": 2.5, "levels": {"(−1/−2)": {"r²SCAN's_level_as_percent_of_HSE06's_gap": 56, "G₀W₀'s_level_above_its_valence_band_eV": 1.38, "as_percent_of_its_gap": 55, "steps": [{"from_charge": -2, "to_charge": -1, "G₀W₀'s_level_with_the_atoms_held_eV": 1.1, "r²SCAN's_relaxation_energy_eV": 0.19, "change_in_a_larger_supercell_eV": 0.09}]}}}}, "HSE06": {"method": {"name": "HSE06 supercell at one k-point, with the atoms relaxed from where r²SCAN left them after a search in PBEsol, and corrected for its size, with r²SCAN's changes of energy in a larger supercell of 96 atoms", "program": "Our DFT code, after the semilocal runs in VASP 6.6.1, with our own scripts for the search, the relaxations and the size correction", "known_error": "As it's run here, against 18 measured levels of s and p elements on a site (13 in Si or Ge), this method was 0.08 eV off on average, or 9% of the gap (36% at worst), and mostly too high, where guessing mid-gap is 32% off. That passed our mark. The tests of the method as it's run here weren't blind: the calculation, and our rules for which values count, were refined after results on those cases had been seen, though nothing was fitted to them."}, "values": {"host_band_gap_eV": 2.29, "stable_charges": [1, 0, -1, -2], "transition_levels": [{"charges": "+1/0", "above_valence_band_eV": 0.26, "below_conduction_band_eV": 2.03}, {"charges": "0/-1", "above_valence_band_eV": 0.84, "below_conduction_band_eV": 1.45}, {"charges": "-1/-2", "above_valence_band_eV": 1.17, "below_conduction_band_eV": 1.11}], "capture_of_a_carrier": {"charge_before": -2, "captures": "hole", "zero_phonon_line_eV": 1.17, "relaxation_energy_eV": 0.17, "mean_phonon_energy_meV": 33, "huang_rhys_factor": 5.3, "classical_barrier_to_nonradiative_capture_eV": 1.46, "emission_peak_if_radiative_eV": 1.0, "emission_width_at_300_K_eV": 0.24}, "further_charges_may_be_stable": true}}, "DD-RSH-CAM": {"method": {"name": "DD-RSH-CAM supercell at one k-point, with the atoms relaxed from where r²SCAN left them after a search in PBEsol, and corrected for its size, with r²SCAN's changes of energy in a larger supercell of 96 atoms", "program": "Our DFT code, after the semilocal runs in VASP 6.6.1, with our own scripts for the search, the relaxations and the size correction", "known_error": "As it's run here, against 16 measured levels of s and p elements on a site (13 in Si or Ge), this method was 0.10 eV off on average, or 10% of the gap (42% at worst), and mostly too high, where guessing mid-gap is 31% off. That passed our mark. It gave no value for 2 more. The tests of the method as it's run here weren't blind: the calculation, and our rules for which values count, were refined after results on those cases had been seen, though nothing was fitted to them."}, "values": {"host_band_gap_eV": 2.37, "stable_charges": [1, 0, -1, -2], "transition_levels": [{"charges": "+1/0", "above_valence_band_eV": 0.33, "below_conduction_band_eV": 2.05}, {"charges": "0/-1", "above_valence_band_eV": 0.93, "below_conduction_band_eV": 1.45}, {"charges": "-1/-2", "above_valence_band_eV": 1.26, "below_conduction_band_eV": 1.11}], "capture_of_a_carrier": {"charge_before": -2, "captures": "hole", "zero_phonon_line_eV": 1.26, "relaxation_energy_eV": 0.16, "mean_phonon_energy_meV": 33, "huang_rhys_factor": 4.9, "classical_barrier_to_nonradiative_capture_eV": 1.87, "emission_peak_if_radiative_eV": 1.1, "emission_width_at_300_K_eV": 0.23}, "further_charges_may_be_stable": true}}}, "formation_energy_from_the_elements_in_mid_gap": {"about": "The guest comes from its element at 0 K, and any atom that it replaces returns to its own, so no compound limits their chemical potentials. The Fermi level is in the middle of HSE06's gap, and each method has its own lowest charge there. The elements have r²SCAN's structures and magnetic orders in each method, but for weak moments and moves worth under 0.05 eV, and any change that r²SCAN found in a larger supercell is added in each. Unless it's noted otherwise, the r²SCAN and rev-vdW-DF2 values are VASP's, shifted by our DFT code's difference from it on single points in r²SCAN. The HSE06 value comes from the same code and supercells as its levels, with no dispersion forces. The rev-vdW-DF2 value comes from single points in VASP on r²SCAN's structures and spins, at each charge within 0.5 eV of the lowest in r²SCAN. HSE06's and rev-vdW-DF2's formation energies haven't been checked against measurements.", "r²SCAN": {"program": "VASP, shifted towards our DFT code", "charge": -1, "energy_eV": 4.0}, "HSE06": {"program": "our DFT code", "charge": -1, "energy_eV": 4.34, "by_charge_with_fermi_level_at_valence_band_top_eV": {"+1": 4.39, "0": 4.65, "−1": 5.48, "−2": 6.66}}, "rev-vdW-DF2": {"program": "VASP, shifted towards our DFT code", "charge": -1, "energy_eV": 3.7}, "agreement": {"on_the_sign": "they agree", "spread_eV": 0.64, "spread_as_percent_of_the_mean_size": 16}}, "explaining_quantities": {"about": "These are for the first supercell, and the charges that came out stable, except those whose energy is only an estimate. Each functional relaxes from the last one's structure, and stops once it's predicted to gain under 8 meV more (16 in r²SCAN, after its first step), so distances may be a few hundredths of an Å off its own minimum, or still the last one's. One k-point can split bonds that should be equal, by as much as 6% for a soft centre in a narrow gap, and so a splitting of that size doesn't show a real distortion. A guest's move off its site may be false too. Orbitals are Kohn–Sham ones at the supercell's one k-point, which misses the band edges, and count from that functional's own valence-band top with no correction for the cell's charge, so they aren't transition levels. The nearest atoms needn't all be bonded.", "host_band_edges_on_r²SCAN's_structure_with_the_mean_potentials_aligned": {"r²SCAN": {"valence_band_top_eV": 0.0, "conduction_band_bottom_eV": 1.89}, "HSE06": {"valence_band_top_eV": -0.26, "conduction_band_bottom_eV": 2.03}}, "host_static_permittivity_in_r²SCAN_principal_values": [10.9, 10.9, 10.9], "r²SCAN": {"moments_and_shares": "within VASP's atomic spheres", "nearest_atoms_of_the_replaced_atom_Å": {"P": [2.36, 2.36, 2.36, 2.36]}, "by_charge": {"+1": {"is_settled": false, "nearest_atoms_Å": {"P": [2.82, 2.85, 2.88, 2.99], "Ga": [3.44, 3.48]}, "guest_off_its_site_Å": 0.64, "largest_move_of_a_host_atom_Å": 0.7, "the_cell's_moment_μB": 1, "moment_on_the_guest_μB": 0.04, "highest_filled_orbital": {"eV": -0.37, "percent_on_the_guest": 5}, "lowest_empty_orbital": {"eV": 0.49, "percent_on_the_guest": 11}}, "0": {"nearest_atoms_Å": {"P": [2.77, 2.79, 2.89, 2.93]}, "guest_off_its_site_Å": 0.71, "largest_move_of_a_host_atom_Å": 0.8, "the_cell's_moment_μB": 2, "moment_on_the_guest_μB": 0.09, "highest_filled_orbital": {"eV": 0.03, "percent_on_the_guest": 5}, "lowest_empty_orbital": {"eV": 0.55, "percent_on_the_guest": 10}}, "-1": {"nearest_atoms_Å": {"P": [2.75, 2.76, 2.95, 2.95], "Ga": [3.41, 3.42]}, "guest_off_its_site_Å": 0.81, "largest_move_of_a_host_atom_Å": 0.88, "the_cell's_moment_μB": 1, "moment_on_the_guest_μB": 0.02, "highest_filled_orbital": {"eV": 0.28, "percent_on_the_guest": 11}, "lowest_empty_orbital": {"eV": 0.73, "percent_on_the_guest": 6}}, "-2": {"nearest_atoms_Å": {"P": [2.81, 2.85, 2.86, 2.86], "Al": [3.44], "Ga": [3.45, 3.47]}, "guest_off_its_site_Å": 0.68, "largest_move_of_a_host_atom_Å": 1.13, "the_cell's_moment_μB": 0, "highest_filled_orbital": {"eV": 0.47, "percent_on_the_guest": 6}, "lowest_empty_orbital": {"eV": 2.22, "percent_on_the_guest": 1}}}}, "HSE06": {"moments_and_shares": "Hirshfeld's and Voronoi's, in our DFT code", "nearest_atoms_of_the_replaced_atom_Å": {"P": [2.36, 2.36, 2.36, 2.36]}, "by_charge": {"+1": {"nearest_atoms_Å": {"P": [2.83, 2.84, 2.88, 2.96], "Ga": [3.45, 3.47], "Al": [3.53]}, "guest_off_its_site_Å": 0.65, "largest_move_of_a_host_atom_Å": 0.68, "the_cell's_moment_μB": 1, "moment_on_the_guest_μB": 0.06, "highest_filled_orbital": {"eV": -0.48, "percent_on_the_guest": 3}, "lowest_empty_orbital": {"eV": 0.91, "percent_on_the_guest": 7}}, "0": {"nearest_atoms_Å": {"P": [2.78, 2.79, 2.86, 2.88]}, "guest_off_its_site_Å": 0.69, "largest_move_of_a_host_atom_Å": 0.79, "the_cell's_moment_μB": 2, "moment_on_the_guest_μB": 0.12, "highest_filled_orbital": {"eV": -0.09, "percent_on_the_guest": 4}, "lowest_empty_orbital": {"eV": 0.95, "percent_on_the_guest": 6}}, "-1": {"nearest_atoms_Å": {"P": [2.72, 2.82, 2.82, 2.83]}, "guest_off_its_site_Å": 0.58, "largest_move_of_a_host_atom_Å": 0.93, "the_cell's_moment_μB": 1, "moment_on_the_guest_μB": 0.06, "highest_filled_orbital": {"eV": 0.16, "percent_on_the_guest": 5}, "lowest_empty_orbital": {"eV": 1.12, "percent_on_the_guest": 6}}, "-2": {"nearest_atoms_Å": {"P": [2.82, 2.83, 2.84, 2.84], "Al": [3.45], "Ga": [3.46, 3.48]}, "guest_off_its_site_Å": 0.66, "largest_move_of_a_host_atom_Å": 1.12, "the_cell's_moment_μB": 0, "highest_filled_orbital": {"eV": 0.44, "percent_on_the_guest": 4}, "lowest_empty_orbital": {"eV": 2.64, "percent_on_the_guest": 1}}}}, "DD-RSH-CAM": {"moments_and_shares": "Hirshfeld's and Voronoi's, in our DFT code", "nearest_atoms_of_the_replaced_atom_Å": {"P": [2.37, 2.37, 2.37, 2.37]}, "by_charge": {"+1": {"nearest_atoms_Å": {"P": [2.83, 2.83, 2.87, 2.94], "Ga": [3.44, 3.46], "Al": [3.52]}, "guest_off_its_site_Å": 0.66, "largest_move_of_a_host_atom_Å": 0.67, "the_cell's_moment_μB": 1, "moment_on_the_guest_μB": 0.06, "highest_filled_orbital": {"eV": -0.47, "percent_on_the_guest": 3}, "lowest_empty_orbital": {"eV": 1.03, "percent_on_the_guest": 7}}, "0": {"nearest_atoms_Å": {"P": [2.78, 2.78, 2.86, 2.88]}, "guest_off_its_site_Å": 0.72, "largest_move_of_a_host_atom_Å": 0.79, "the_cell's_moment_μB": 2, "moment_on_the_guest_μB": 0.12, "highest_filled_orbital": {"eV": -0.04, "percent_on_the_guest": 4}, "lowest_empty_orbital": {"eV": 1.09, "percent_on_the_guest": 6}}, "-1": {"nearest_atoms_Å": {"P": [2.71, 2.81, 2.81, 2.81]}, "guest_off_its_site_Å": 0.59, "largest_move_of_a_host_atom_Å": 0.94, "the_cell's_moment_μB": 1, "moment_on_the_guest_μB": 0.06, "highest_filled_orbital": {"eV": 0.17, "percent_on_the_guest": 5}, "lowest_empty_orbital": {"eV": 1.26, "percent_on_the_guest": 5}}, "-2": {"nearest_atoms_Å": {"P": [2.81, 2.82, 2.83, 2.83], "Al": [3.44], "Ga": [3.45, 3.47]}, "guest_off_its_site_Å": 0.68, "largest_move_of_a_host_atom_Å": 1.12, "the_cell's_moment_μB": 0, "highest_filled_orbital": {"eV": 0.47, "percent_on_the_guest": 4}, "lowest_empty_orbital": {"eV": 2.75, "percent_on_the_guest": 1}}}}}, "structure": {"host": {"relaxed_in": "r²SCAN", "relaxed_by": "our DFT code", "cell": {"a": 5.459}, "sites": [["Ga", "3c", 0, 0.5, 0.5], ["Al", "1a", 0, 0, 0], ["P", "4e", 0.25, 0.25, 0.25]], "starting_structure": "an ordered model of a disordered alloy, made by putting other elements into a structure from the Materials Project or the Crystallography Open Database and relaxing it with the learned potential PET-OMat"}, "defect_in_r²SCAN": {"supercell_vectors_Å": [[-5.459, -5.459, 5.459], [-5.459, 5.459, 5.459], [-5.459, 0.0, -10.919]], "the_16_nearest_atoms_from_the_guest_by_charge_Å": {"+1, not settled": [["P", 1.32, 1.38, 2.08], ["P", 1.25, -2.13, -1.43], ["P", -2.15, 1.29, -1.41], ["P", -1.79, -1.76, 1.62], ["Ga", 2.39, 2.46, 0.28], ["Ga", 2.37, -0.37, -2.51], ["Al", -0.43, 2.44, -2.53], ["P", 3.64, 0.98, -1.05], ["Ga", 2.36, -0.44, 3.12], ["P", 0.92, 3.71, -1.07], ["Al", -0.49, 2.44, 3.11], ["Ga", 2.35, -3.21, 0.33], ["P", 0.92, 0.97, -3.78], ["Ga", -3.27, 2.41, 0.31], ["Al", -0.51, -3.21, -2.53], ["Ga", -3.26, -0.44, -2.51]], "0": [["P", -1.73, -1.11, 1.85], ["P", 1.88, -1.06, -1.78], ["P", -1.32, 2.14, -1.42], ["P", 1.49, 2.1, 1.4], ["Ga", -2.76, -2.12, -0.01], ["Al", 0.07, -2.12, -2.85], ["Al", 0.13, -2.12, 2.87], ["Ga", 2.94, -2.11, 0.03], ["P", -1.27, -3.37, -1.35], ["Ga", -2.64, 0.78, -2.74], ["P", 1.45, -3.38, 1.36], ["Ga", -2.72, 0.77, 2.81], ["Ga", 2.83, 0.77, 2.74], ["Ga", 2.9, 0.76, -2.79], ["P", -3.98, -0.66, -1.39], ["Ga", -2.62, 3.46, -0.06]], "-1": [["P", 1.03, 1.81, 1.8], ["P", 0.87, -1.85, -1.86], ["P", -2.19, -1.51, 1.28], ["P", -2.18, 1.31, -1.5], ["Ga", 2.01, -0.08, 2.75], ["Ga", 2.01, 2.77, -0.1], ["Ga", 1.98, -2.9, -0.12], ["Ga", 1.99, -0.11, -2.9], ["P", 3.27, 1.26, -1.42], ["P", 3.27, -1.44, 1.26], ["Al", -0.88, -2.82, 2.63], ["Al", -0.86, 2.74, 2.72], ["Al", -0.86, 2.65, -2.82], ["Al", -0.85, -2.92, -2.93], ["P", 0.57, -1.47, 3.99], ["P", 0.57, 4.01, -1.48]], "-2": [["P", 1.66, 1.59, 1.62], ["P", -1.85, 1.04, -1.9], ["P", -1.83, -1.94, 1.04], ["P", 1.05, -1.92, -1.85], ["Al", -0.34, 2.41, 2.43], ["Ga", 2.44, 2.41, -0.4], ["Ga", 2.44, -0.44, 2.42], ["Ga", -3.1, 2.29, -0.45], ["Ga", -3.11, -0.5, 2.3], ["Al", -0.41, 2.32, -3.14], ["Ga", 2.38, -0.51, -3.1], ["Al", -0.44, -3.19, 2.36], ["Ga", 2.37, -3.19, -0.47], ["P", -1.7, 0.91, 3.65], ["P", -1.7, 3.65, 0.95], ["P", 0.97, 3.68, -1.74]]}}}, "notes": {"on all the methods": ["Charges from +3 to −2 were calculated, in a supercell of 48 atoms whose images lie 9.5 Å apart. There, at one mean-value k-point, away from Γ, VASP relaxed 105 defect structures with PBEsol, and then, with r²SCAN, the best at each charge that the defect held. A relaxation stops, often at its first step in the second functional, once it is predicted to gain under 4 meV more in the first or 8 meV in the second (16 after its first step), and that gain is counted. One that runs out of steps may have up to 50 meV left. The size correction (after Kumagai and Oba) uses a static permittivity of 10.9. Of the structures in PBEsol, 52 began from random distortions, at charges of +2, +1, 0, −1 and −2. Where PBEsol left other forms near the best there, the lowest few were relaxed in r²SCAN too. Last, 17 in PBEsol began from the best structure of a nearby charge. That stage found no clearly lower state that is counted. Since the first supercell's size can decide between close structures, nine more of them, at charges of +1, 0, −1 and −2, were relaxed in r²SCAN in a larger one too. So was one that came of relaxing a winner's structure at a nearby charge in the first supercell, at a charge of +1. For the charge 0 such a structure lies 0.11 eV (5% of HSE06's gap) below the earlier choice there, and 0.08 eV above it in the first supercell. It takes that one's place in both cells. A structure that was replaced didn't go on to the hybrids, in which it could be the lower.", "The search was cut short on the side of more positive charges, so one that isn't counted may be stable near the valence band.", "Only the nearest neighbours are listed, so longer bonds may be left out.", "Every value leaves out spin–orbit coupling, which in r²SCAN narrows the host's gap by 0.02 eV (1%).", "The host was relaxed with its symmetry kept. On a coarser k-mesh that both codes took, VASP's gap with the supercell's PAW files differs from our DFT code's in HSE06 by +0.000 eV (+0.0%), and in DD-RSH-CAM by +0.007 eV (+0.3%).", "DD-RSH-CAM's share of exact exchange comes from the electronic permittivity in r²SCAN, and wasn't made self-consistent. Fitted to the screening in the random-phase approximation on r²SCAN's bands, its inverse range is 1.25 Å⁻¹.", "The search can still miss a lower structure. In 91 settled defects of a random sample, twelve further random starting structures at each charge that they held lowered the least energy at some Fermi level by over 0.1 eV in 11, in r²SCAN's first supercell. The median of those falls was 0.4 eV (17% of the gap), and the largest 1.9 eV. Counting unstable charges too, 27 of 424 states fell by over 0.1 eV. This record's values include no such further random structures.", "To scale any error here, 0.1 eV is 4.4% of this crystal's gap in HSE06. The tests and other runs of ours that the methods' notes cite mostly used earlier builds of the programs."], "on r²SCAN": ["Aligned by the mean electrostatic potential, HSE06's valence-band top lies 0.26 eV below r²SCAN's, and its conduction-band bottom 0.14 eV above r²SCAN's, whose gap is 1.89 eV with the supercell's settings. Unless it is said below, a deep level stays put while those edges move, so its depth changes by that edge's shift.", "With r²SCAN, VASP also relaxed the states that are stable or nearly so in a larger supercell, of 96 atoms whose images lie 13.4 Å apart, and corrected them likewise. That changed their energies by 0.00 eV at +1, −0.05 eV at 0, +0.08 eV at −1, +0.14 eV at −1 with the hole trapped and +0.17 eV at −2. The results include those changes, while the structures and the relaxation that follows a capture are the first cell's. Any other charge takes the change of the nearest one that was repeated without a trapped carrier, or of that one's earlier structure where the larger cell chose another. Counting from the valence-band top, and with the structures that the larger cell chose, the first cell alone gave (+1/0) at 0.39 eV; (0/−1) at 0.72 eV; (−1/−2) at 1.20 eV. A still larger cell might move (0/−1) by up to as much again, either way.", "At a charge of −2, it has 4 P at 2.81 to 2.86 Å, where Ga had 4 P at 2.36 Å, and lies 0.7 Å off the site, and one P atom has moved 1.1 Å away from the defect's site. At a charge of −1, with one unpaired electron and 63% of the atoms' spin on two P, it has 4 P at 2.75 to 2.95 Å, where Ga had 4 P at 2.36 Å, and lies 0.8 Å off the site, and one P atom has moved 0.9 Å away from the defect's site. At a charge of 0, with two unpaired electrons and 60% of the atoms' spin on two P, it has 4 P at 2.77 to 2.93 Å, where Ga had 4 P at 2.36 Å, and lies 0.7 Å off the site, and 2 P atoms have moved 0.7 to 0.8 Å away from the defect's site. At a charge of +1, with one unpaired electron and 71% of the atoms' spin on three P, it has 4 P at 2.82 to 2.99 Å and 1 Ga at 3.44 Å, where Ga had 4 P at 2.36 Å, and lies 0.6 Å off the site.", "These energies put the crystal 3 meV per atom above its competing phases of other formulas, which is within the functional's error, so it is taken as level with them, which narrows the chemical potentials' range or fixes them.", "Of that relaxation, 0.03 eV is the correction for the cell's size, mostly for the ions' polarisation beyond it. The motion and its forces are only those within the cell. By the forces that set off that motion, the phonons' mean energy is 29 meV. That makes the band 0.18 eV wide at half its height in the cold, and 0.25 eV at 300 K. The two states' parabolas cross 1.5 eV up, which is the classical barrier to capture without light. Any error in HSE06's gap passes into these energies. Stiff modes rule the phonons' mean energy, and far softer ones the atoms' motion, so that Huang–Rhys factor can't be trusted. In our tests of an earlier version of this method in GaN, emission peaks were 0.15 to 0.9 eV too low, or 4 to 26% of its gap.", "The spin isn't settled, since in the first supercell, with three unpaired electrons the charge of +1 lies only about 0.04 eV higher than with one.", "The supercell's shape and volume were held, and the strain around this K reaches its images, so the formation energies may be too high or too low.", "At a charge of +3, where it isn't stable, the last carriers may be the band's own, which only so small a cell holds near the defect.", "The chemical potentials rest on energies at 0 K in r²SCAN, by our DFT code, of the elements, the host and any competing phases, each relaxed within its symmetry and searched for lower magnetic states in small cells. Those phases were picked from lists of known and predicted crystals by earlier calculations and learned potentials' estimates, so one may have been missed. Unmeasured cells that seem to be only the host with a little of the guest weren't counted.", "The potentials depend on a compound of which our lists have no measured structure. If it isn't really so stable, the defect would usually cost less."], "on HSE06": ["Our DFT code then relaxed the perfect cell and eight of the defect's structures in HSE06, on the same lattice. The perfect cell's atoms hardly moved. The valence-band top and the gap of 2.29 eV are HSE06's by our DFT code for the crystal's own cell, whose atoms were relaxed likewise, but on a k-mesh and with its symmetry kept. That hardly changed the gap.", "At each structure's end our DFT code searched for a lower electronic state, with the net spin free. The atoms were held in that search, so it can miss a state that is lower only once they have moved. At a charge of +2 it found a state 0.08 eV lower, with a net moment of 0.0 μB, which isn't counted, since the host's atoms take moments in it.", "With r²SCAN, VASP also relaxed the states that are stable or nearly so in a larger supercell, of 96 atoms whose images lie 13.4 Å apart, and corrected them likewise. That changed their energies by 0.00 eV at +1, −0.05 eV at 0, +0.08 eV at −1 and +0.17 eV at −2. HSE06 wasn't run in that cell, and its energies at those charges are given the same changes. A still larger cell might move a level by up to as much again, either way. Any other charge takes the change of the nearest one that was repeated without a trapped carrier, or of that one's earlier structure where the larger cell chose another. Where its own hole is spread and not trapped, that state takes the change of the one without it.", "As the Fermi level rises through the gap, the defect's charge goes from +1 to 0, then −1, then −2. (+1/0) lies 0.26 eV above the valence-band top and 2.03 eV below the conduction-band bottom. (0/−1) lies 0.84 eV above the valence-band top and 1.45 eV below the conduction-band bottom. (−1/−2) lies 1.17 eV above the valence-band top and 1.11 eV below the conduction-band bottom.", "At a charge of −2, it has 4 P at 2.82 to 2.84 Å, where Ga had 4 P at 2.36 Å, and lies 0.7 Å off the site, and one P atom has moved 1.1 Å away from the defect's site. At a charge of −1, with one unpaired electron and 55% of the atoms' spin on one P, it has 4 P at 2.72 to 2.83 Å, where Ga had 4 P at 2.36 Å, and lies 0.6 Å off the site, and one P atom has moved 0.9 Å away from the defect's site. At a charge of 0, with two unpaired electrons and 59% of the atoms' spin on two P, it has 4 P at 2.78 to 2.88 Å, where Ga had 4 P at 2.36 Å, and lies 0.7 Å off the site, and 2 P atoms have moved 0.7 to 0.8 Å away from the defect's site. At a charge of +1, with one unpaired electron and 70% of the atoms' spin on three P, it has 4 P at 2.83 to 2.96 Å and 1 Ga at 3.45 Å, where Ga had 4 P at 2.36 Å, and lies 0.7 Å off the site.", "The defect's own relaxation in HSE06 gained 0.04 eV at +3, 0.01 eV at +2, 0.01 eV at +1, 0.01 eV at 0, 0.01 eV at −1 and 0.01 eV at −2.", "At a charge of −2 the defect can capture a hole from the valence-band top, which frees 1.17 eV. The atoms then move, by 1.7 amu^½ Å in mass-weighted distance, and give 0.17 eV to phonons, so the emission peaks at 1.00 eV. Of that relaxation, 0.03 eV is the correction for the cell's size, mostly for the ions' polarisation beyond it. The motion and its forces are only those within the cell. By the forces that set off that motion, the phonons' mean energy is 33 meV, and so the Huang–Rhys factor is 5.3. That makes the band 0.18 eV wide at half its height in the cold, and 0.24 eV at 300 K. The two states' parabolas cross 1.5 eV up, which is the classical barrier to capture without light. Any error in HSE06's gap passes into these energies. Stiff modes rule the phonons' mean energy, so the Huang–Rhys factor is a lower bound. This hybrid's light, as it's calculated here, wasn't checked against measurement.", "The search can miss holes that are trapped on separate anions, and the hybrid was given a further start for them only where its notes say so, on one choice of atoms. So a state with several holes may lie lower than any here, by some tenths of an eV or more, which would move or add levels on the valence band's side."], "on DD-RSH-CAM": ["Our DFT code then relaxed the perfect cell and eight of the defect's structures in DD-RSH-CAM, on the same lattice. The perfect cell's atoms moved by up to 0.01 Å, which gained 0.01 eV, and the defect's structures were given the same moves beforehand. The valence-band top and the gap of 2.38 eV are DD-RSH-CAM's by our DFT code for the crystal's own cell, whose atoms were relaxed likewise, but on a k-mesh and with its symmetry kept. That widened the gap by 0.01 eV. DD-RSH-CAM's share of exact exchange falls from 100% at short range to 11% at long range, which is the inverse of the crystal's electronic permittivity, and is half way between at 0.4 Å.", "At each structure's end our DFT code searched for a lower electronic state, with the net spin free. The atoms were held in that search, so it can miss a state that is lower only once they have moved. At a charge of +2 it found a state 0.09 eV lower, with a net moment of 0.0 μB, which isn't counted, since the host's atoms take moments in it.", "With r²SCAN, VASP also relaxed the states that are stable or nearly so in a larger supercell, of 96 atoms whose images lie 13.4 Å apart, and corrected them likewise. That changed their energies by 0.00 eV at +1, −0.05 eV at 0, +0.08 eV at −1 and +0.17 eV at −2. DD-RSH-CAM wasn't run in that cell, and its energies at those charges are given the same changes. A still larger cell might move a level by up to as much again, either way. Any other charge takes the change of the nearest one that was repeated without a trapped carrier, or of that one's earlier structure where the larger cell chose another. Where its own hole is spread and not trapped, that state takes the change of the one without it.", "As the Fermi level rises through the gap, the defect's charge goes from +1 to 0, then −1, then −2. (+1/0) lies 0.33 eV above the valence-band top and 2.05 eV below the conduction-band bottom. (0/−1) lies 0.93 eV above the valence-band top and 1.45 eV below the conduction-band bottom. (−1/−2) lies 1.26 eV above the valence-band top and 1.11 eV below the conduction-band bottom.", "That puts (+1/0) 1.95 eV, (0/−1) 1.43 eV and (−1/−2) 1.00 eV below HSE06's conduction-band bottom.", "At a charge of −2, it has 4 P at 2.82 Å, where Ga had 4 P at 2.37 Å, and lies 0.7 Å off the site, and one P atom has moved 1.1 Å away from the defect's site. At a charge of −1, with one unpaired electron and 54% of the atoms' spin on one P, it has 4 P at 2.71 to 2.81 Å, where Ga had 4 P at 2.37 Å, and lies 0.6 Å off the site, and one P atom has moved 0.9 Å away from the defect's site. At a charge of 0, with two unpaired electrons and 58% of the atoms' spin on two P, it has 4 P at 2.78 to 2.88 Å, where Ga had 4 P at 2.37 Å, and lies 0.7 Å off the site, and 2 P atoms have moved 0.7 to 0.8 Å away from the defect's site. At a charge of +1, with one unpaired electron and 69% of the atoms' spin on three P, it has 4 P at 2.83 to 2.94 Å and 1 Ga at 3.44 Å, where Ga had 4 P at 2.37 Å, and lies 0.7 Å off the site.", "The defect's own relaxation in DD-RSH-CAM gained 0.04 eV at +3, 0.01 eV at +2, 0.02 eV at +1, 0.02 eV at 0, 0.02 eV at −1 and 0.01 eV at −2.", "At a charge of −2 the defect can capture a hole from the valence-band top, which frees 1.26 eV. The atoms then move, by 1.8 amu^½ Å in mass-weighted distance, and give 0.16 eV to phonons, so the emission peaks at 1.10 eV. Of that relaxation, 0.02 eV is the correction for the cell's size, mostly for the ions' polarisation beyond it. The motion and its forces are only those within the cell. By the forces that set off that motion, the phonons' mean energy is 33 meV, and so the Huang–Rhys factor is 4.9. That makes the band 0.17 eV wide at half its height in the cold, and 0.23 eV at 300 K. The two states' parabolas cross 1.9 eV up, which is the classical barrier to capture without light. Any error in DD-RSH-CAM's gap passes into these energies. Stiff modes rule the phonons' mean energy, so the Huang–Rhys factor is a lower bound. This hybrid's light, as it's calculated here, wasn't checked against measurement.", "The search can miss holes that are trapped on separate anions, and the hybrid was given a further start for them only where its notes say so, on one choice of atoms. So a state with several holes may lie lower than any here, by some tenths of an eV or more, which would move or add levels on the valence band's side."]}, "run_times": ["HSE06 single point, with a search for lower states, in our DFT code, 2 runs (48 atoms): 96 to 272 s each on 8 vCPUs (AMD EPYC, Intel Xeon).", "HSE06 relaxation, with a search for lower states, in our DFT code, 9 runs (48 atoms): 35 to 1,009 s each on 8 vCPUs (AMD EPYC, Intel Xeon).", "HSE06 band edges of the host in our DFT code (8 atoms): 6 s on 16 vCPUs (AMD EPYC).", "HSE06 relaxation of the host's own cell in our DFT code (8 atoms): 9 s on 8 vCPUs (AMD EPYC).", "HSE06 band edges of the host in our DFT code (8 atoms): 7 s on 8 vCPUs (AMD EPYC).", "DD-RSH-CAM single point, with a search for lower states, in our DFT code, 2 runs (48 atoms): 88 to 206 s each on 8 vCPUs (AMD EPYC, Intel Xeon).", "DD-RSH-CAM relaxation, with a search for lower states, in our DFT code, 9 runs (48 atoms): 55 to 453 s each on 8 vCPUs (AMD EPYC, Intel Xeon).", "DD-RSH-CAM band edges of the host in our DFT code (8 atoms): 7 s on 16 vCPUs (AMD EPYC).", "DD-RSH-CAM relaxation of the host's own cell in our DFT code (8 atoms): 35 s on 8 vCPUs (Intel Xeon).", "DD-RSH-CAM band edges of the host in our DFT code (8 atoms): 15 s on 8 vCPUs (AMD EPYC).", "HSE06 single point of a reference in our DFT code, 2 runs (1 to 4 atoms): 9 to 23 s each on 8 vCPUs (AMD EPYC).", "r²SCAN single point, with a search for lower states, in our DFT code, 5 runs (48 atoms): 35 to 114 s each on 8 vCPUs (AMD EPYC, Intel Xeon).", "r²SCAN single point of a reference in our DFT code, 2 runs (1 to 4 atoms): 6 s each on 8 vCPUs (AMD EPYC).", "G₀W₀ of the host in our DFT code (8 atoms): 8 s on 16 vCPUs (AMD EPYC).", "G₀W₀ of a doped supercell in our DFT code (48 atoms): 98 s on 16 vCPUs (Intel Xeon)."]}